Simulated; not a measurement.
{"formula": "CrTa2O6", "space_group": "C2/m", "property": "orbital make-up of the electronic states", "method": {"name": "r²SCAN+U (U = 1 eV on Cr), with Löwdin's projections of the states", "program": "our DFT code", "known_error": "In our tests on eleven compounds of Cr to Ni, VASP's U, which acts on other orbitals than our DFT code's, gave the d states 1 to 9 points more of the valence edge, in one made the lowest empty state another band's, and moved the d states' centre up by up to 0.4 eV and the anion's p down by up to 0.6 in the five where those were compared, while another choice of orbitals often changes a share by 10 to 60% of itself."}, "notes": ["Our DFT code projects the states on free atoms' orbitals, made orthogonal by Löwdin's method, and our own script averages over energy, so counts and shares are approximate.", "A shell's centre is the mean energy of the middle 80% of its filled states, over all its element's atoms, and its marks are the means around their 10% and 90% points. Its count includes its share of the bonds, so a formally empty shell has one too.", "What a shell has below the lowest energy that is counted, as in the 2s bands of N, O and F, is left out, so its count can be short.", "Energies are from the valence-band top, and states are counted down to −12 eV. A shell may have gaps between its marks, so its centre is a mean and needn't be a level. Weight in a distant band can pull a mark far out, and the centre too.", "The U lowers the filled states of the shell that it acts on and raises the empty ones, so these figures depend on its size.", "The shares of the highest filled and the lowest empty state are means over any states that are degenerate with them. Those within 0.3 eV can differ, since a flatter band nearby can outweigh that state.", "The rest of the states lies in shells that aren't named, such as most elements' outer s, or in no orbital, as between the atoms. Most metals' empty p shells aren't projected on, so their neighbours' counts and shares take in part of that weight.", "These states are calculated without spin–orbit coupling, which would split Ta 5d.", "The remaining notes are on the crystal's structure and ground state.", "In our tests on oxides, the gap in r²SCAN with a U missed measured ones by 0.5 eV on average, and was about as often too wide as too narrow.", "r²SCAN+U can choose the wrong magnetic order, or give one to a crystal that really has none."], "caution": "The crystal's structure or ground state is in some doubt; see the notes after the results.", "structure": {"cell": {"a": 9.839, "b": 3.787, "c": 6.642, "beta": 115.02}, "sites": [["Cr", "2a", 0, 0, 0], ["Ta", "4i", 0.1823, 0, 0.6421], ["O", "4i", 0.014, 0, 0.7052], ["O", "4i", 0.3023, 0, 0.431], ["O", "4i", 0.3466, 0, 0.9045]], "relaxed_in": "r²SCAN+U (U = 1 eV on Cr)", "starting_structure": "a calculated one from the Alexandria database"}, "values": {"filled_shells": {"Cr 3d": {"electrons_per_atom": 4.3, "centre_eV": -1.68, "lower_mark_eV": -5.3, "upper_mark_eV": -0.1}, "Ta 5d": {"electrons_per_atom": 2.4, "centre_eV": -6.28, "lower_mark_eV": -8.0, "upper_mark_eV": -3.8}, "O 2p": {"electrons_per_atom": 4.9, "centre_eV": -5.11, "lower_mark_eV": -7.5, "upper_mark_eV": -3.5}}, "shares_within_0.3_eV_of_the_valence_band_top_percent": {"Cr 3d": 75, "O 2p": 11, "Ta 5d": 10, "the rest": 5}, "shares_within_0.3_eV_of_the_conduction_band_bottom_percent": {"Cr 3d": 45, "Ta 5d": 36, "O 2p": 10, "the rest": 9}, "shares_of_the_highest_filled_state_percent": {"Cr 3d": 70, "Ta 5d": 18, "O 2p": 11, "the rest": 1}, "shares_of_the_lowest_empty_state_percent": {"Cr 3d": 56, "Ta 5d": 22, "O 2p": 8, "the rest": 14}}, "ground_state": {"method": "r²SCAN+U", "program": "our DFT code", "energy_above_hull_meV_per_atom": 72, "magnetic_order": "antiferromagnetic"}, "notes_on_the_results": {"notes": ["The remaining notes are on the crystal's structure and ground state.", "Another structure of this formula, one from the Materials Project in space group P-1, lies 50 meV per atom below the crystal.", "Another structure of this formula, one from the Materials Project in space group P4_2/mnm, lies 46 meV per atom below the crystal.", "The lowest calculated mixture of competing phases rests on the fitted energy of Cr, with which that metal's compounds are usually off by 0.1 eV for each of its atoms, and seldom by over 0.3. Alloys and other metal-rich compounds of Cr are left out in r²SCAN+U, and one of them might lower the mixture.", "The electrons with a U may settle in several states, and this is the lowest that a search found in this cell."]}, "run_times": {"this_property": ["Our DFT code, r²SCAN+U single point with density of states (18 atoms, 7×7×7 k-mesh, 16×16×16 k-mesh for the density of states, spin-polarised): 2.9 min on 16 vCPUs (Intel Xeon)."]}}